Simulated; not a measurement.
{"formula": "Rh4Pt3Cu", "space_group": "C2/m", "property": "electric field gradients and quadrupole couplings", "method": {"name": "r²SCAN", "program": "dft", "known_error": "These runs use's own PAW data, which differ from the ground state's."}, "notes": ["The gradients are for atoms at rest. Vzz is the tensor's principal value of largest size. A coupling is the size of eQVzz/h, for the isotope's tabulated quadrupole moment Q (Stone, IAEA, INDC(NDS)-0833, 2021). A site's number counts its element's sites in the structure's order.", "Spin–orbit coupling is left out, which can move the gradients at and beside Pt. In our tests it moved some heavy elements' by next to nothing, and Bi's in Bi₂Se₃ by over half."], "caution": "Some of these results are doubtful; see the notes after them.", "values": {"sites": {"Rh1": {"Vzz_1e21_V_per_m2": 2.01, "asymmetry": 0.79}, "Rh2": {"Vzz_1e21_V_per_m2": 1.06, "asymmetry": 0.25}, "Pt1": {"Vzz_1e21_V_per_m2": 2.34, "asymmetry": 0.24, "Vzz_axis": "at 72° to its shortest bond (to Rh)"}, "Pt2": {"Vzz_1e21_V_per_m2": 1.83, "asymmetry": 0.23, "Vzz_axis": "at 25° to its shortest bond (to Rh)"}, "Cu": {"Vzz_1e21_V_per_m2": 1.12, "asymmetry": 0.43, "isotope": "63Cu", "quadrupole_coupling_size_MHz": 5.96, "highest_NQR_line_MHz": 3.07}}}, "structure": {"cell": {"a": 8.531, "b": 3.851, "c": 7.67, "beta": 116.61}, "sites": [["Rh", "4i", 0.248, 0, 0.8702], ["Rh", "4i", 0.2487, 0, 0.3785], ["Pt", "2a", 0, 0, 0], ["Pt", "4i", 0.4988, 0, 0.2568], ["Cu", "2c", 0, 0, 0.5]], "relaxed_in": "r²SCAN", "starting_structure": "a calculated one from the Alexandria database"}, "ground_state": {"method": "r²SCAN", "program": "dft", "energy_above_hull_meV_per_atom": 56, "magnetic_order": "none"}, "notes_on_the_results": {"notes": ["By Löwdin's projections in the DFT code, Pt1's d orbitals hold 8.90 electrons, and dxy + dx²−y² − (dxz + dyz)/2 − dz² is +0.02, with z along the axis of Vzz; Pt2's d orbitals hold 8.87 electrons, and dxy + dx²−y² − (dxz + dyz)/2 − dz² is +0.06, with z along the axis of Vzz. These counts move charge from anions to cations, so they compare only between sites with like neighbours, and to about 0.03 electron. A positive imbalance makes Vzz more positive, but uneven p orbitals, which aren't counted, often outweigh it.", "The gradient at Pt1 and Pt2 is what is left of large parts that cancel.", "At Rh1, Rh2 and Cu, a coarser mesh of k-points may change the gradient by up to a quarter, or by 0.04 × 10²¹ V/m² where it is small.", "We haven't compared a gradient at Pt1 and Pt2 with measurement, so the known error doesn't cover it."]}, "run_times": {"this_property": ["r²SCAN single point with electric field gradients (8 atoms, 3,872 k-points): 1.7 min on 16 vCPUs (Intel Xeon).", "r²SCAN single point with electric field gradients on a coarser k-mesh as a check (8 atoms, 1,944 k-points): 3.4 min on 4 vCPUs (Intel Xeon).", "r²SCAN single point (8 atoms, 810 k-points): 15 s on 16 vCPUs (AMD EPYC).", "Together these used 45 vCPU-minutes."]}}